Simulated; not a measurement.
{"formula": "BiSnSbO6", "space_group": "P312", "property": "point defect", "of": {"defect": "Sn on Sb's site"}, "method": {"name": "HSE06 supercell at one k-point, with the atoms held where r²SCAN left them after a search in PBEsol, and corrected for its size", "program": "VASP 6.6.1, with our DFT code for the band gap and the permittivities, and pydefect 0.10.1 for the correction"}, "notes": ["Charges from +1 to −1 were calculated, in a supercell of 72 atoms whose images lie 9.9 Å apart. There, at one mean-value k-point, away from Γ, VASP relaxed nine defect structures with PBEsol, and then, with r²SCAN, the best at each charge that the defect held. A relaxation stops, often at its first step in the second functional, once it is predicted to gain under 4 meV more in the first or 8 meV in the second, and that gain is counted. One that runs out of steps may have up to 50 meV left. The size correction (after Kumagai and Oba) uses a static permittivity of 23 to 25 by axis.", "Only the nearest neighbours are listed, so longer bonds may be left out.", "A shallow level's depth isn't the hybrid's own, since the model takes its mass and permittivity from the study in r²SCAN. In such a compound of Bi, HSE06's gap may be too wide as well as too narrow, and the levels' depths err with it.", "The remaining notes are on the crystal's structure and ground state.", "With spin–orbit coupling a gap in r²SCAN is usually too narrow, so it needn't be nearer the real one than the gap without."], "caution": "Some of these results are doubtful; see the notes after them.", "values": {"host_band_gap_eV": 3.45, "stable_charges": [0, -1], "transition_levels": [{"charges": "0/-1", "above_valence_band_eV": 0.02, "below_conduction_band_eV": 3.43, "kind": "shallow acceptor"}]}, "structure": {"cell": {"a": 5.357, "c": 4.965}, "sites": [["Bi", "1a", 0, 0, 0], ["Sn", "1d", "1/3", "2/3", 0.5], ["Sb", "1f", "2/3", "1/3", 0.5], ["O", "6l", 0.3697, 0.01, 0.2791]], "relaxed_in": "r²SCAN", "starting_structure": "a calculated one, made by putting other elements into a structure from the Materials Project or the Crystallography Open Database and relaxing it with the learned potential PET-OMat"}, "ground_state": {"method": "r²SCAN", "program": "our DFT code", "energy_above_hull_meV_per_atom": 30, "magnetic_order": "none"}, "notes_on_the_results": {"notes": ["VASP then ran HSE06 on three of the defect's structures and on the perfect cell, with the atoms held. Those are the states that were stable in r²SCAN or might become so, and the hybrid hasn't tested any other charge. The valence-band top is the perfect cell's highest level, moved by r²SCAN's step from its k-point to the true top, and the gap of 3.4 eV is HSE06's by our DFT code. These values leave out spin–orbit coupling, which narrows the ground state's gap by 0.39 eV.", "As the Fermi level rises through the gap, the defect's charge goes from 0 to −1. (0/−1) is shallow: no deeper state of its hole was found, and a hydrogen-like model with a calculated band mass of 0.66 free-electron masses binds it by roughly 0.016 eV. No positive state was found to be stable in the gap.", "Counting from the valence-band top, the study from r²SCAN's energies, in the same gap, has (0/−1) shallow, about 0.016 eV from the valence-band top by a hydrogen-like model.", "At a charge of −1, it has 6 O at 2.06 Å, where Sb had 6 O at 1.99 Å.", "At a charge of 0, HSE06 leaves a force of 1.4 eV/Å, net of any in the perfect cell, on an atom of a localised state that misses being stable by 0.40 eV, so that state might gain up to some tenths of an eV by relaxing.", "These further numbers aren't settled. Another state at a charge of 0 isn't counted, since some of the charge is in a band. If it is counted, then by HSE06's own states, at 0 and −1, (0/−1) lies 0.11 eV above the valence-band top. The energy of so spread a hole depends on the cell. At its one k-point, the perfect crystal's highest filled level lies 0.16 eV below the valence-band top, and the hole gains up to 0.13 eV by exchange with itself.", "Another form of this crystal is 1 meV per atom lower, so this one may be unstable to a distortion that this supercell can't hold.", "The remaining notes are on the crystal's structure and ground state.", "Without spin–orbit coupling, a wide gap in r²SCAN of an oxide of Bi is typically within about 10% of the measured edge of absorption."], "on_the_method": {"known_error": "This sort of defect wasn't checked systematically, but donors' levels deeper than 0.1 eV were 0.3 eV from measured ones on average, and anion vacancies' 0.5 eV."}}, "run_times": {"this_property": ["Our DFT code, r²SCAN single point (9 atoms, 96 k-points): 7 s on 4 vCPUs (AMD EPYC).", "Our DFT code, HSE06 single point with band energies (9 atoms, 96 k-points, bands at 2 k-points): 46 s on 16 vCPUs (Intel Xeon).", "Our DFT code, r²SCAN single point with band energies (9 atoms, 150 k-points, bands at 4 k-points): 14 s on 4 vCPUs (Intel Xeon).", "Our DFT code, r²SCAN DFPT Γ-point phonons, permittivity and Born charges with their ground state (9 atoms, 96 k-points, further k-points of its own for the field's response): 39 s on 16 vCPUs (Intel Xeon).", "pydefect, finite-size charge corrections, 13 runs: 2 to 5 s each on 4 vCPUs (AMD EPYC), summing to 44 s.", "Its runs, timed or not, include those on the perfect crystal, and the semilocal search for the defect's structures."]}}